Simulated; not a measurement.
{"formula": "Zr6MoIn5", "space_group": "P2/m", "property": "relaxed structure and formation energy", "method": {"name": "r²SCAN", "program": "dft", "known_error": "On alloys and other crystals with few anions or none in our tests, it missed measured formation enthalpies by 0.05 eV per atom and volumes by 1.5% on average. Its competing phases and elements may have used any of our builds. Put on one zero, their energies agreed within 0.13 meV per atom in nine of ten, but about one magnetic run in fifty ended in another state."}, "notes": ["A learned potential took the relaxation's first steps, and DFT finished it. No distortion of lower symmetry was looked for, except any that an order of spins or orbitals brings, so the crystal may be unstable against one.", "The hull is built from a list of measured and predicted phases of these elements, in the same method. Most of those were relaxed by a learned potential and then loosely by DFT, which in a few left the potential's cell as it was.", "In our tests the cohesive energies of 22 transition metals missed by 0.4 eV per atom on average, and a compound carries its elements' errors in proportion.", "The states at the Fermi level are averaged over about 0.1 eV.", "A label such as Zr1 counts that element's sites, in the structure's order.", "The formation energy is relative to ω-Zr (lower in r²SCAN than its usual form), bcc Mo and tetragonal In.", "Our list of phases has no other structure of this formula, so none was compared."], "structure": {"cell": {"a": 5.288, "b": 6.377, "c": 7.63, "beta": 94.26}, "sites": [["Zr", "2i", 0, 0.2438, 0], ["Zr", "4o", 0.3484, 0.2437, 0.6794], ["Mo", "1d", 0.5, 0, 0], ["In", "1e", 0.5, 0.5, 0], ["In", "2m", 0.1657, 0, 0.3319], ["In", "2n", 0.1582, 0.5, 0.3419]], "relaxed_in": "r²SCAN", "before_relaxation": {"source": "a calculated one from the Alexandria database", "space_group": "P2/m", "cell": {"a": 5.302, "b": 6.406, "c": 7.648, "beta": 94.33}, "sites": [["Zr", "2i", 0, 0.2445, 0], ["Zr", "4o", 0.3488, 0.2439, 0.68], ["Mo", "1d", 0.5, 0, 0], ["In", "1e", 0.5, 0.5, 0], ["In", "2m", 0.1648, 0, 0.3321], ["In", "2n", 0.1583, 0.5, 0.3422]]}}, "values": {"formation_energy_eV_per_atom": -0.341, "energy_above_hull_meV_per_atom": 46, "cohesive_energy_eV_per_atom": 4.65, "band_gap_eV": 0.0, "states_at_fermi_level_per_eV_per_atom": 0.7, "unenhanced_sommerfeld_coefficient_mJ_per_K2_per_mol_of_atoms": 1.66, "density_g_per_cm3": 7.88, "volume_Å3_per_atom": 21.38, "magnetic_order": "none", "dimensions_of_bonding": 3, "is_polar": false, "nearest_neighbours_Å": {"Zr–Mo": 2.96, "Zr–In": 3.0, "In–In": 3.04}, "neighbours": {"Zr1": "6 In (2 at 3.04, 2 at 3.11 and 2 at 3.14 Å), 2 Mo at 3.07 Å and 4 Zr (1 at 3.11, 2 at 3.17 and 1 at 3.27 Å) [cuboctahedron]", "Zr2": "1 Mo at 2.96 Å, 7 In at 3.00 to 3.16 Å and 4 Zr (1 at 3.11, 1 at 3.17 and 2 at 3.27 Å) [cuboctahedron]", "Mo": "8 Zr (4 at 2.96 and 4 at 3.07 Å) and 4 In at 3.19 Å [cuboctahedron]", "In1": "8 Zr (4 at 3.00 and 4 at 3.11 Å), 2 Mo at 3.19 Å and 2 In at 3.28 Å [cuboctahedron]", "In2": "8 Zr at 3.01 to 3.16 Å, 3 In (2 at 3.19 and 1 at 3.21 Å) and 1 Mo at 3.19 Å [cuboctahedron]", "In3": "4 In (1 at 3.04, 2 at 3.19 and 1 at 3.28 Å) and 8 Zr at 3.09 to 3.15 Å [cuboctahedron]"}, "lowest_mixture_of_other_formulas": [{"formula": "ZrIn", "space_group": "P4/mmm", "share_of_atoms": 0.708, "formation_energy_eV_per_atom": -0.434, "structure_is_from": "the Materials Project"}, {"formula": "Zr5In3", "space_group": "I4/mcm", "share_of_atoms": 0.167, "formation_energy_eV_per_atom": -0.375, "structure_is_by_analogy": true}, {"formula": "ZrMo2", "space_group": "Fd-3m", "share_of_atoms": 0.125, "formation_energy_eV_per_atom": -0.13, "structure_is_from": "the Materials Project"}], "energy_above_that_mixture_meV_per_atom": 46}, "notes_on_the_results": {"notes": ["No lower state came from starting with parallel or opposed spins."]}, "run_times": {"relaxation_and_ground_state": ["The learned potential PET-MAD, first guess at the structure, which DFT may not use (12 atoms): 14 s on 4 vCPUs (AMD EPYC).", "r²SCAN single point, 4 runs (12 atoms): from 10 s (126 k-points, light settings) to 16 s (36 k-points, spin-polarised) on 4 vCPUs, summing to 56 s.", "r²SCAN single point, 10 runs: from 11 s (12 atoms, 126 k-points, spin-polarised, light settings) to 26 s (24 atoms, 72 k-points, spin-polarised, light settings) on 16 vCPUs, summing to 2.7 min.", "r²SCAN relaxation (12 atoms, 144 k-points, 5 steps): 15 s on 16 vCPUs (AMD EPYC).", "r²SCAN single point with band energies (12 atoms, 168 k-points, bands at 273 k-points): 13 s on 16 vCPUs (AMD EPYC).", "Together these used 56 vCPU-minutes."]}}